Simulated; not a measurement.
{"material": "amorphous SiO₂/largely crystalline HfO₂ with an oxide layer of 75% Pm and 25% Sn", "family": "dipole layers between amorphous silica and largely crystalline hafnia", "design": {"dopant": "Sn", "codopant": "Pm", "share": 75}, "added_cations_1e14_per_cm2": {"Pm": 5.44, "Sn": 1.81}, "method": "Learned potentials made this structure. NEP89 quenched the two films, and PET-MAD relaxed them, and then, with every mass set to 25 u, melted the middle of the stack at 5000 K, held it at 3200 K for 4.5 ps, cooled it to 1400 K in 9 ps and then to 100 K, and relaxed it. r²SCAN in our DFT code at 500 eV (PAW, Γ point, dipole correction) then relaxed it for up to 12 steps, towards 0.12 eV/Å. Atoms tagged 0 stayed where the potentials put them, and those tagged 2 moved as one body. The undoped stacks' and crystalline oxides' values were calculated beforehand in our DFT code, with the same PAW files. A threshold shift is the vacuum step of a blank, which is the same stack with a layer of HfO₂, less this stack's. The learned potential is poor for open 4f shells, so it melted La in place of Pm, and only the DFT relaxation tells the two apart. There Pm is trivalent, with its 4f electrons held in the core, so their levels are left out of the gap.", "check_against_measurements": "This method missed its check: for six elements, differences between mean shifts were 0.32 V off, where 0.25 was allowed and predicting no change gives 0.44. That supports a large change's direction, and not its size. The other quantities are unchecked. No measured shift was compared for Pm. No measured shift was compared for Sn.", "limits": "There is no silicon channel, gate metal or fixed charge, and the layer was put at the interface by hand. The potentials have no explicit long-range electrostatics. PET-MAD's energies favour large dipoles more than r²SCAN's do, so it probably exaggerates differences between layers. The slab's free faces can set its gap. The melt's height is fixed by an assumed volume for each oxide, which the added thickness mostly repeats.", "note": "This is one small glass. Its step scatters from glass to glass by 0.6 to 1.2 V, depending on the layer, so only the mean of many is a prediction. A state's shares are as our DFT code divides it among the atoms, and another division would give other shares.", "caution": "Some of these results are doubtful; see the notes after them.", "zero_of_the_shifts": "The blank only adds HfO₂ to HfO₂, which should shift nothing, yet its vacuum step lies 0.26 ± 0.05 V from that of the stack with no layer, for an unknown cause. So the zero of these shifts is unsure by about that much, and those from the blank were mostly more negative than the measured ones.", "threshold_shift_of_all_cells_V": {"mean": -0.425, "standard_error": 0.08, "cells": 123, "mean_from_the_stack_with_no_layer": -0.168}, "r2SCAN": {"vacuum_step_hafnia_less_silica_eV": -0.743, "slab_gap_eV": 2.968, "highest_filled_state_shares": {"O": 0.95, "Si": 0.0, "Hf": 0.04, "Pm": 0.01, "Sn": 0.0}, "lowest_empty_state_shares": {"O": 0.57, "Si": 0.06, "Hf": 0.01, "Pm": 0.04, "Sn": 0.33}, "threshold_shift_V": -0.932, "largest_force_left_eV_per_angstrom": 0.075, "dopants": {"Pm": {"effective_coordination_number": 6.03, "oxygen_bond_angstrom": 2.396, "share_of_its_oxygens_on_Si": 0.47, "share_of_its_oxygens_on_Hf": 0.53}, "Sn": {"effective_coordination_number": 4.62, "oxygen_bond_angstrom": 2.024, "share_of_its_oxygens_on_Si": 0.5, "share_of_its_oxygens_on_Hf": 0.3}}, "Si_O_Si_bridges": 40, "oxygens_on_one_Si": 16, "O_O_bonds": 0}, "structure_from_the_learned_potentials": {"cell_angstrom": [10.5, 10.5, 30.0], "elements": "O O O Si O O O Si Si Si O O O O Si O O O O O O O O O O Si Si O O O Si Si O Si O O Si O O O Si Si Si O Si O O Si O O O O O O O O Si O Si O O Si Si O Si O Si Si O Si O O O Hf O O Hf O O Hf O O O Hf O O Hf Hf Hf O O Hf Hf O O O Hf Hf O O O O O O O Hf O Hf Hf Hf O O O O O O O Hf O O Hf O O Hf O Hf O O O Hf Hf O Hf O O O O O O O O Hf Hf O O Pm Sn Pm O Pm O O O O Pm O O Sn O Pm O O Pm O O", "tags": "100111011010110110000010100110101110001000001010011100100010110000110111221221111112122221112211212222122111121212221111221121111111212112222121111111111111111111111", "positions_angstrom": [[3.669, 1.08, 14.786], [8.244, 7.063, 5.434], [1.873, 1.411, 7.253], [4.474, 4.716, 12.07], [3.496, 3.941, 15.726], [3.248, 5.584, 12.753], [1.326, 9.439, 7.522], [7.243, 5.532, 11.434], [0.13, 3.067, 9.658], [7.905, 9.722, 8.73], [1.868, 2.376, 13.099], [9.821, 8.393, 6.712], [8.729, 0.205, 12.552], [1.334, 0.057, 16.83], [4.308, 3.884, 6.642], [0.634, 9.968, 11.832], [7.449, 4.025, 12.041], [9.495, 9.501, 9.059], [7.973, 9.884, 5.519], [5.726, 4.216, 5.919], [7.394, 2.097, 5.786], [3.8, 10.243, 7.748], [6.886, 2.535, 14.498], [7.485, 3.846, 7.836], [8.0, 6.742, 12.139], [7.238, 3.66, 6.223], [0.405, 1.994, 7.003], [1.764, 3.414, 9.537], [6.463, 9.588, 12.829], [1.698, 5.361, 7.989], [2.576, 1.031, 13.652], [2.68, 9.256, 8.37], [4.032, 3.909, 10.792], [2.186, 9.649, 11.514], [10.338, 2.299, 11.011], [7.784, 0.582, 7.849], [1.443, 4.853, 6.459], [3.001, 4.612, 5.948], [6.793, 5.331, 14.51], [8.394, 4.509, 5.444], [8.338, 4.94, 8.694], [3.43, 1.327, 7.643], [1.965, 6.646, 8.928], [0.536, 7.417, 8.985], [7.221, 0.088, 11.808], [4.382, 4.26, 8.246], [9.605, 4.336, 9.576], [0.031, 8.687, 8.115], [7.431, 8.528, 7.691], [2.477, 9.666, 9.929], [3.097, 0.173, 12.368], [5.615, 5.847, 11.765], [0.649, 3.451, 6.366], [0.347, 5.81, 5.655], [7.273, 10.01, 10.242], [4.195, 2.248, 6.555], [9.213, 5.822, 5.97], [9.158, 5.789, 7.597], [2.55, 3.426, 16.968], [9.852, 1.128, 6.122], [2.357, 6.159, 10.406], [0.308, 10.267, 15.635], [8.248, 0.815, 6.295], [3.086, 7.684, 8.31], [8.273, 8.459, 6.276], [10.147, 2.132, 8.398], [2.194, 6.616, 11.951], [3.413, 3.446, 9.393], [3.798, 1.894, 9.115], [6.615, 2.928, 12.938], [2.634, 8.161, 12.078], [6.59, 1.6, 11.977], [9.259, 1.034, 22.29], [5.336, 9.87, 22.991], [7.848, 2.799, 19.9], [4.062, 2.728, 24.188], [5.535, 6.191, 22.678], [7.731, 5.444, 19.493], [9.533, 7.93, 21.819], [2.99, 4.397, 20.307], [6.386, 3.772, 17.311], [9.632, 7.335, 18.19], [9.4, 0.58, 15.57], [2.955, 7.754, 23.935], [5.536, 10.474, 16.692], [1.167, 4.404, 22.495], [5.429, 2.658, 22.648], [7.889, 0.991, 23.826], [0.498, 6.4, 22.478], [7.229, 8.568, 16.889], [9.753, 5.81, 15.986], [8.216, 0.757, 19.781], [2.715, 4.407, 23.798], [3.516, 9.708, 24.383], [9.094, 3.934, 22.103], [7.218, 6.955, 21.615], [0.097, 2.602, 22.755], [4.387, 0.924, 20.167], [6.134, 8.139, 23.48], [6.984, 5.978, 24.176], [3.921, 4.311, 22.152], [6.45, 4.376, 22.271], [1.888, 9.496, 20.608], [8.849, 9.512, 23.788], [1.261, 8.349, 23.025], [5.536, 4.301, 15.603], [9.876, 10.178, 20.323], [5.977, 9.284, 18.422], [9.437, 4.037, 20.084], [8.11, 7.613, 23.35], [4.666, 5.143, 19.661], [9.258, 2.661, 24.308], [3.628, 10.301, 18.645], [1.584, 2.737, 24.36], [1.686, 6.162, 24.239], [1.239, 0.745, 22.82], [4.931, 9.529, 20.775], [8.567, 7.237, 20.046], [4.613, 7.806, 18.6], [2.8, 2.313, 20.187], [10.346, 9.841, 22.227], [3.989, 7.781, 22.277], [7.641, 9.023, 19.564], [6.3, 4.047, 19.314], [6.273, 0.048, 24.566], [3.436, 7.161, 16.96], [3.168, 2.054, 17.489], [0.187, 2.585, 20.61], [9.886, 2.953, 14.028], [3.148, 8.094, 20.224], [3.521, 0.19, 16.632], [1.855, 6.136, 16.131], [8.021, 4.304, 23.673], [2.322, 4.476, 18.245], [6.552, 0.93, 22.262], [2.296, 6.279, 20.979], [8.082, 8.181, 14.509], [6.783, 2.743, 24.156], [9.414, 6.037, 23.686], [3.939, 0.932, 22.312], [4.14, 6.019, 24.197], [0.64, 5.934, 17.73], [2.814, 1.127, 23.959], [5.329, 2.688, 20.547], [9.209, 1.259, 18.209], [9.661, 8.212, 12.823], [8.904, 7.606, 16.303], [6.022, 7.277, 13.977], [3.454, 8.777, 15.934], [7.131, 0.001, 15.094], [6.244, 0.688, 19.147], [1.079, 3.231, 16.271], [7.392, 5.611, 9.814], [2.052, 7.29, 18.507], [1.133, 0.83, 19.198], [5.083, 3.643, 13.136], [10.068, 4.259, 18.196], [10.379, 1.488, 12.765], [10.464, 8.686, 15.41], [1.217, 4.536, 14.339], [10.17, 5.918, 20.512], [0.778, 6.385, 12.648], [9.183, 2.974, 16.412], [4.907, 6.193, 15.969], [1.124, 0.291, 14.239]]}, "structure_after_r2SCAN": {"cell_angstrom": [10.5, 10.5, 30.0], "elements": "O O O Si O O O Si Si Si O O O O Si O O O O O O O O O O Si Si O O O Si Si O Si O O Si O O O Si Si Si O Si O O Si O O O O O O O O Si O Si O O Si Si O Si O Si Si O Si O O O Hf O O Hf O O Hf O O O Hf O O Hf Hf Hf O O Hf Hf O O O Hf Hf O O O O O O O Hf O Hf Hf Hf O O O O O O O Hf O O Hf O O Hf O Hf O O O Hf Hf O Hf O O O O O O O O Hf Hf O O Pm Sn Pm O Pm O O O O Pm O O Sn O Pm O O Pm O O", "tags": "100111011010110110000010100110101110001000001010011100100010110000110111221221111112122221112211212222122111121212221111221121111111212112222121111111111111111111111", "positions_angstrom": [[3.614, 1.238, 14.558], [8.244, 7.063, 5.434], [1.873, 1.411, 7.253], [4.476, 4.719, 12.044], [3.813, 4.023, 15.703], [3.29, 5.61, 12.754], [1.326, 9.439, 7.522], [7.23, 5.538, 11.351], [0.122, 3.051, 9.665], [7.905, 9.722, 8.73], [1.846, 2.709, 12.983], [9.821, 8.393, 6.712], [8.741, 0.314, 12.52], [1.455, 0.092, 16.524], [4.308, 3.884, 6.642], [0.708, 9.485, 11.75], [7.446, 3.994, 11.842], [9.495, 9.501, 9.059], [7.973, 9.884, 5.519], [5.726, 4.216, 5.919], [7.394, 2.097, 5.786], [3.8, 10.243, 7.748], [6.997, 2.485, 14.316], [7.485, 3.846, 7.836], [7.993, 6.77, 12.003], [7.238, 3.66, 6.223], [0.405, 1.994, 7.003], [1.746, 3.41, 9.532], [6.491, 9.638, 12.788], [1.698, 5.361, 7.989], [2.536, 1.317, 13.412], [2.68, 9.256, 8.37], [3.997, 3.923, 10.778], [2.264, 9.593, 11.482], [10.342, 2.185, 10.973], [7.784, 0.582, 7.849], [1.443, 4.853, 6.459], [3.001, 4.612, 5.948], [6.92, 5.303, 14.144], [8.394, 4.509, 5.444], [8.338, 4.94, 8.694], [3.43, 1.327, 7.643], [1.965, 6.646, 8.928], [0.536, 7.417, 8.985], [7.236, 0.126, 11.752], [4.382, 4.26, 8.246], [9.584, 4.317, 9.598], [0.031, 8.687, 8.115], [7.431, 8.528, 7.691], [2.523, 9.681, 9.899], [2.969, 0.382, 12.157], [5.604, 5.852, 11.688], [0.649, 3.451, 6.366], [0.347, 5.81, 5.655], [7.269, 9.985, 10.222], [4.195, 2.248, 6.555], [9.213, 5.822, 5.97], [9.158, 5.789, 7.597], [2.691, 3.487, 16.753], [9.852, 1.128, 6.122], [2.376, 6.198, 10.41], [0.38, 10.439, 15.356], [8.248, 0.815, 6.295], [3.086, 7.684, 8.31], [8.273, 8.459, 6.276], [10.147, 2.132, 8.398], [2.345, 6.736, 11.942], [3.399, 3.44, 9.387], [3.798, 1.894, 9.115], [6.634, 2.922, 12.796], [3.019, 8.202, 12.036], [6.563, 1.614, 11.813], [9.732, 1.167, 21.921], [5.808, 10.004, 22.622], [8.224, 2.924, 19.604], [4.534, 2.861, 23.82], [6.007, 6.324, 22.309], [8.078, 5.608, 19.203], [10.008, 8.036, 21.451], [3.328, 4.509, 19.997], [6.932, 3.878, 16.988], [9.923, 7.54, 17.843], [9.506, 0.828, 15.305], [3.428, 7.886, 23.566], [5.684, 10.578, 16.385], [1.64, 4.537, 22.126], [5.901, 2.791, 22.279], [8.362, 1.124, 23.458], [0.97, 6.533, 22.109], [7.596, 8.881, 16.693], [10.021, 5.988, 15.645], [8.575, 0.866, 19.482], [3.188, 4.54, 23.429], [3.989, 9.841, 24.014], [9.595, 4.11, 21.753], [7.67, 7.083, 21.275], [0.569, 2.735, 22.386], [4.71, 1.098, 19.813], [6.607, 8.272, 23.111], [7.456, 6.112, 23.807], [4.394, 4.444, 21.784], [6.922, 4.51, 21.902], [2.188, 9.676, 20.324], [9.322, 9.645, 23.42], [1.733, 8.482, 22.656], [5.803, 4.379, 15.407], [10.227, 10.268, 19.963], [6.27, 9.447, 18.184], [9.824, 4.148, 19.738], [8.583, 7.746, 22.981], [4.956, 5.152, 19.129], [9.73, 2.794, 23.939], [3.839, 10.39, 18.368], [2.057, 2.87, 23.992], [2.158, 6.295, 23.87], [1.712, 0.878, 22.451], [5.298, 9.67, 20.359], [8.974, 7.404, 19.719], [4.92, 7.932, 18.284], [3.156, 2.431, 19.914], [10.819, 9.974, 21.858], [4.461, 7.914, 21.908], [7.949, 9.16, 19.325], [6.703, 4.181, 18.991], [6.745, 0.181, 24.197], [3.722, 7.25, 16.698], [3.158, 2.05, 17.28], [0.595, 2.707, 20.218], [9.823, 3.368, 13.947], [3.489, 8.297, 19.898], [3.691, 0.242, 16.324], [2.124, 6.209, 15.926], [8.494, 4.438, 23.305], [2.444, 4.525, 18.048], [7.025, 1.063, 21.893], [2.719, 6.446, 20.69], [8.082, 8.189, 14.336], [7.255, 2.876, 23.788], [9.886, 6.17, 23.317], [4.411, 1.065, 21.944], [4.613, 6.152, 23.828], [0.906, 6.092, 17.53], [3.287, 1.26, 23.59], [5.717, 2.817, 20.2], [9.597, 1.41, 17.937], [9.704, 8.17, 12.681], [9.094, 7.716, 16.024], [6.129, 7.302, 13.704], [3.636, 8.835, 15.635], [7.338, -0.003, 14.897], [6.592, 0.857, 18.78], [1.254, 3.348, 15.989], [7.363, 5.661, 9.734], [2.354, 7.428, 18.252], [1.466, 0.939, 18.864], [5.115, 3.622, 13.058], [10.238, 4.437, 17.82], [10.211, 1.805, 12.864], [10.483, 8.895, 15.014], [1.232, 4.792, 14.238], [10.634, 6.047, 20.006], [0.906, 6.592, 12.626], [9.322, 3.088, 16.265], [5.228, 6.33, 15.702], [1.066, 0.564, 13.932]]}, "notes_on_the_results": {"known_limit": "Where our DFT code holds a lanthanide's 4f shell in the core, it uses pslibrary's PAW files with an added f projector. That projector was set by agreement with VASP, so a repeat in VASP isn't wholly independent. "}, "run_times": ["melt and quench of 2 cells with the learned potential PET-MAD, 64 runs (165 atoms): 2,199 to 6,314 s each on 4 vCPUs (AMD EPYC, Intel Xeon).", "r²SCAN relaxation in our DFT code, 126 runs (165 atoms): 157 to 1,215 s each on 16 vCPUs (AMD EPYC, Intel Xeon).", "HSE06 single point in our DFT code, 4 runs (165 atoms): 413 to 1,012 s each on 16 vCPUs (AMD EPYC, Intel Xeon)."]}